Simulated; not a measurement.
{"conductor": "CuAl2 (θ phase)", "boundary": "(101)[010] symmetric tilt boundary", "disorientation_deg": 77, "guest": "C as an interstitial", "series": ["The resistance that guests add to the (101)[010] symmetric tilt boundary of CuAl2 (θ phase)", "The resistance that C adds to conductors' grain boundaries"], "method": "Landauer transmission at zero bias between two semi-infinite perfect crystals, from plane-wave PAW DFT in our DFT code, in r²SCAN, PBEsol and LAK (the meta-GGA of Lebeda, Aschebrock and Kümmel), all on one structure. The junction's potential comes from a slab of 82 atoms, with about 15 Å or more of each crystal, k-points that span 38 Å or more, a Gaussian smearing of 0.1 eV and no search for lower electronic states. The program then solved that slab again with Fermi–Dirac occupations at 300 K, on k-points that it chose for an error of 1% in the resistance (484 inequivalent ones in r²SCAN, where the table of runs counts the first run's). Each crystal's potential comes from a bulk run of its own. The plane waves fade out smoothly around 450 eV in r²SCAN, 390 eV in PBEsol and 570 eV in LAK. The conductance per area, G, is averaged over the electrons' energies at 300 K, with the atoms at rest, and is summed over 1,941 inequivalent k-points in r²SCAN, which the program refined. With G₁ and G₂ the perfect crystals' ballistic conductances, the specific resistance is 1/G − (1/G₁ + 1/G₂)/2, a formula that takes the arriving electrons' directions to be randomised. 1 fΩ m² is 10⁻¹⁵ Ω m². Those sizes and methods are of the cell with 4.34 guests per nm². The clean boundary has the same cutoffs, in its own repeat.", "structure_found_by": "The clean boundary is flat, ordered and at 0 K. 2,770 trials on interatomic potentials, ranked by the learned potential PET-MAD, proposed its forms, at the crystal's own composition. r²SCAN relaxed the best in a periodic bicrystal, whose boundaries are about 13 Å apart, and this is the lowest that ended soundly, or the simplest that ties with it. It was then set between two perfect crystals at r²SCAN's lattice, which were held at the offset of that bicrystal's grains, and r²SCAN relaxed the 21 Å between them again, in a slab with about 7 Å or more of each. At 1.08 guests per nm², a learned potential proposed the guest's sites, r²SCAN relaxed 6 of them, and the lowest sound one was taken. Each denser cell starts from that site in a smaller repeat, with no new search, so it needn't be the lowest form at its coverage, and whether it would form wasn't calculated. Every cell was relaxed as a bicrystal with guests at one of its two boundaries, whose grains could part and slide, and then between perfect crystals as the clean one was. The guests are an ordered array, and not a random one. The dilute guest had no moment over 0.1 μB, so no cell has spin.", "tests": "On 15 ordered grain boundaries in 11 conductors, 25 Å of each crystal in the slab changed the resistance by at most 0.5%. Relaxing a region about 10 Å thicker around each of those boundaries changed its resistance by at most 2%. As a second code, SIESTA with TBtrans repeated 200 of our smaller ordered boundaries in PBEsol, on the same structures and by the same formula. Of those, 95 had a guest, and 183 were drawn at random. It gave no result on 2 more. Our DFT code's whole resistance differed from SIESTA's by a median 1.3%, and by at most 20%. In seven null tests, in which the guest was the host's own atom in a shaken supercell, the resistance came within 1.5% of the clean boundary's, and our margin for a real change is twice that. Without the refined run, what the guests add in the main method moved by a median 0.2% of the clean boundary's resistance, and by at most 3%, in 51 cells of 19 cases. A null test at copper's coherent twin was then 3.6% off, so without that run the margin is 7% at a boundary that reflects under a tenth.", "lab_check": "We found no usable measurement of what a known amount of an impurity adds to a boundary's resistance. On elemental metals' clean boundaries this method missed its lab check, as in earlier studies, since real polycrystals resisted up to several times as much.", "the_dilute_site": {"about": "In r²SCAN, PBEsol and RPBE, on r²SCAN's structures, scaled to each method's lattice, at a fixed length and at 0 K. A negative energy favours the boundary over the guest's lowest such site in the bulk. In 20 tests, twice the area moved such an energy by about 0.04 eV on average (3 to 6% of the mean size), and by 0.2 eV at most. The lab check above isn't of these energies.", "sort": "an added atom", "distance_from_the_boundary's_plane_A": 0.0}, "by_coverage": [{"guests_per_nm2": 1.08, "guests'_spacing_along_their_rows_and_between_those_A": [9.8, 9.5], "results": {"r²SCAN": {"specific_resistance_fOhm_m2": 0.719, "conductance_per_fOhm_m2": 0.5739, "perfect_crystal's_ballistic_conductance_per_fOhm_m2": 0.977, "percent_of_channels_reflected": 41.2, "program's_estimate_of_the_k_sum's_error_in_the_conductance_percent": 0.8}, "PBEsol": {"specific_resistance_fOhm_m2": 0.663, "conductance_per_fOhm_m2": 0.6054, "perfect_crystal's_ballistic_conductance_per_fOhm_m2": 1.01, "percent_of_channels_reflected": 40.1, "program's_estimate_of_the_k_sum's_error_in_the_conductance_percent": 0.7}, "LAK": {"specific_resistance_fOhm_m2": 0.738, "conductance_per_fOhm_m2": 0.5608, "perfect_crystal's_ballistic_conductance_per_fOhm_m2": 0.957, "percent_of_channels_reflected": 41.4, "program's_estimate_of_the_k_sum's_error_in_the_conductance_percent": 0.8}}, "clean_boundary's_specific_resistance_fOhm_m2": {"r²SCAN": 0.67, "PBEsol": 0.639, "LAK": 0.678}, "added_resistance_fOhm_m2": {"r²SCAN": 0.049, "PBEsol": 0.024, "LAK": 0.06}, "added_as_percent_of_the_clean": {"r²SCAN": 7, "PBEsol": 4, "LAK": 9}, "agreement": "All 3 methods with a value have it raise the resistance, by 4% to 9%.", "in_r²SCAN": {"guest's_neighbours_within_1.25_times_its_shortest_bonds_A": {"Al": [1.94, 1.99, 1.99, 2.01, 2.03]}, "widening_over_the_clean_boundary_A": 0.03, "grains'_slide_from_the_start_A": 0.0, "largest_change_in_a_distance_under_3.5_A_from_the_start_A": 0.03, "guest's_Bader_charge_e": "left out, as the program doubted its basins"}}, {"guests_per_nm2": 4.34, "guests'_spacing_along_their_rows_and_between_those_A": [4.9, 4.7], "results": {"r²SCAN": {"specific_resistance_fOhm_m2": 1.11, "conductance_per_fOhm_m2": 0.4685, "perfect_crystal's_ballistic_conductance_per_fOhm_m2": 0.976, "percent_of_channels_reflected": 52.0, "program's_estimate_of_the_k_sum's_error_in_the_conductance_percent": 0.7}, "PBEsol": {"specific_resistance_fOhm_m2": 1.02, "conductance_per_fOhm_m2": 0.4989, "perfect_crystal's_ballistic_conductance_per_fOhm_m2": 1.01, "percent_of_channels_reflected": 50.6, "program's_estimate_of_the_k_sum's_error_in_the_conductance_percent": 0.7}, "LAK": {"specific_resistance_fOhm_m2": 1.15, "conductance_per_fOhm_m2": 0.4552, "perfect_crystal's_ballistic_conductance_per_fOhm_m2": 0.956, "percent_of_channels_reflected": 52.4, "program's_estimate_of_the_k_sum's_error_in_the_conductance_percent": 0.7}}, "clean_boundary's_specific_resistance_fOhm_m2": {"r²SCAN": 0.67, "PBEsol": 0.639, "LAK": 0.678}, "added_resistance_fOhm_m2": {"r²SCAN": 0.441, "PBEsol": 0.376, "LAK": 0.473}, "added_as_percent_of_the_clean": {"r²SCAN": 66, "PBEsol": 59, "LAK": 70}, "agreement": "All 3 methods with a value have it raise the resistance, by 59% to 70%.", "in_r²SCAN": {"guest's_neighbours_within_1.25_times_its_shortest_bonds_A": {"Al": [1.93, 1.95, 1.95, 2.02]}, "widening_over_the_clean_boundary_A": 0.18, "grains'_slide_from_the_start_A": 0.01, "largest_change_in_a_distance_under_3.5_A_from_the_start_A": 0.6, "guest's_Bader_charge_e": "left out, as the program doubted its basins"}}], "the_boundary": {"about": "In r²SCAN, for the clean boundary in the periodic bicrystal. A bond joins unlike atoms within 3.2 Å. An atom is disturbed if its neighbours lie, as a root mean square, over a tenth of the shortest bond from their places in either grain. So small an energy is sensitive to the k-points. ", "lattice_constants_A": [6.001, 6.001, 4.8], "energy_J_m2": 0.232, "excess_volume_A3_per_A2": 0.16, "repeat's_area_A2": 23.1, "the_boundary's_plane_is": "a mirror", "disturbed_atoms_per_nm2": 13.0, "net_bonds_missing_per_nm2": 0.0, "shortest_distances_A": {"bicrystal": {"Al–Al": 2.66, "Al–Cu": 2.4, "Cu–Cu": 2.41}, "bulk": {"Al–Al": 2.7, "Al–Cu": 2.56, "Cu–Cu": 2.4}}}, "structure_at_4.34_guests_per_nm2": {"guest's_place_among_the_atoms_between_counted_from_0": 18, "repeat_in_the_plane_A": [[3.0007, 3.8423, 0.0], [-3.0007, 3.8423, 0.0]], "lower_crystal": {"fills_the_heights_below_A": 2.892, "vectors_A": [[3.0007, 3.8423, 0.0], [-3.0007, 3.8423, 0.0], [0.0, 2.9978, 3.7484]], "atoms_A": [["Cu", 3.0, 5.456, 3.829], ["Cu", 3.0, 6.955, 5.703], ["Al", 6.956, 3.96, 3.489], ["Al", 2.044, 4.608, 6.043], ["Al", 3.956, 3.109, 4.169], ["Al", 5.045, 5.459, 5.363]]}, "atoms_between_A": [["Al", 0.957, 3.96, 3.476], ["Cu", 0.006, 1.615, 3.822], ["Al", -2.041, 3.112, 4.175], ["Al", -0.941, 5.457, 5.355], ["Cu", 0.017, 3.106, 5.696], ["Al", 2.063, 4.601, 6.032], ["Al", -2.018, 3.094, 7.23], ["Cu", 0.017, 4.606, 7.557], ["Al", 0.982, 2.261, 7.897], ["Al", 2.064, 4.582, 9.08], ["Cu", 0.005, 6.076, 9.449], ["Al", -0.965, 3.749, 9.761], ["Al", 0.891, 2.253, 10.913], ["Cu", -2.962, 3.78, 11.305], ["Al", 0.991, 5.214, 11.603], ["Al", -1.118, 3.558, 13.361], ["Al", 2.043, 2.816, 13.361], ["Cu", -0.015, 1.367, 13.361], ["C", 0.176, 4.993, 13.361], ["Al", 0.991, 5.214, 15.119], ["Cu", -2.962, 3.78, 15.417], ["Al", 0.891, 2.253, 15.808], ["Al", -0.965, 3.749, 16.96], ["Cu", 0.005, 6.075, 17.273], ["Al", 2.064, 4.582, 17.642], ["Al", 0.982, 2.261, 18.825], ["Cu", 0.017, 4.605, 19.165], ["Al", -2.018, 3.094, 19.492], ["Al", 2.063, 4.601, 20.69], ["Cu", 0.017, 3.106, 21.026], ["Al", -0.941, 5.457, 21.367], ["Al", -2.041, 3.111, 22.547], ["Cu", 0.005, 1.614, 22.899], ["Al", 0.957, 3.96, 23.245]], "upper_crystal": {"fills_the_heights_above_A": 23.83, "vectors_A": [[-3.0007, -3.8423, 0.0], [3.0007, -3.8423, 0.0], [0.0, -2.9978, 3.7484]], "atoms_A": [["Cu", 6.001, 3.112, 21.019], ["Cu", 6.001, 1.613, 22.893], ["Al", 2.044, 4.608, 20.679], ["Al", 6.956, 3.96, 23.233], ["Al", 5.045, 5.459, 21.359], ["Al", 3.956, 3.109, 22.553]]}}, "run_times": ["r²SCAN relaxation between two leads, in our DFT code, 3 runs (57 to 229 atoms): 8 to 15 s each on one H200.", "r²SCAN relaxation of a bicrystal and its third vector, in our DFT code, 2 runs (168 to 169 atoms): 11 s each on one H200.", "r²SCAN transmission in our DFT code, 3 runs (81 to 325 atoms): 103 to 1,396 s each on one H200.", "PBEsol transmission in our DFT code, 3 runs (81 to 325 atoms): 83 to 763 s each on one H200.", "LAK transmission in our DFT code, 3 runs (81 to 325 atoms): 133 to 2,449 s each on one H200.", "r²SCAN relaxation of a bicrystal and its third vector, in our DFT code, 2 runs (42 to 43 atoms): 17 to 61 s each on 16 vCPUs (AMD EPYC, Intel Xeon)."]}